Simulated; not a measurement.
{"formula": "Cu3Mn4ThO12", "space_group": "Im-3", "property": "magnetic moments under pressure", "method": {"name": "r²SCAN+U (U = 1.7 eV on Mn), from cells of slightly less and more volume with the shape and atoms relaxed, at 0 K", "program": "dft", "known_error": "In our tests of r²SCAN on three strongly magnetic metals, the net moment's fall with pressure was within 12% of the measured one in two of them, but three times too small in YFe₂, and in 29 crystals whose d ln m/d ln V was 1 or more, another meta-GGA found no magnetic order in half, and typically differed by a factor of two in the rest."}, "notes": ["The values leave out spin–orbit coupling.", "The remaining notes are on the crystal's structure and ground state.", "r²SCAN binds monovalent Cu in oxides too weakly against divalent Cu and the metal, by about 0.1 eV for each Cu atom in our test against measurement. So it makes Cu₂O unstable against CuO and Cu, though the real one is stable.", "r²SCAN+U can choose the wrong magnetic order, or give one to a crystal that really has none."], "caution": "The crystal's structure or ground state is in some doubt; see the notes after the results.", "structure": {"cell": {"a": 7.362}, "sites": [["Cu", "6b", 0, 0.5, 0.5], ["Mn", "8c", 0.25, 0.25, 0.25], ["Th", "2a", 0, 0, 0], ["O", "24g", 0, 0.1765, 0.2986]], "relaxed_in": "r²SCAN+U (U = 1.7 eV on Mn)", "starting_structure": "a measured one from the Crystallography Open Database"}, "values": {"log_moment_slope_with_log_volume": 0.66, "hydrostatic_bulk_modulus_GPa": 212}, "ground_state": {"method": "r²SCAN+U", "program": "dft", "energy_above_hull_meV_per_atom": 6, "magnetic_order": "ferrimagnetic"}, "notes_on_the_results": {"notes": ["With 2% less and more volume (steps of 0.02 in ln V), and the shape and atoms relaxed, in the same magnetic order, the pressure changes by +4.43 and −4.03 GPa, which is a bulk modulus of 212 GPa.", "The integral of the spin density's size, which is 0.90 μB per atom, changes by −1.28% when squeezed and by +1.34% when stretched, so d ln m/d ln V is 0.66. The net moment doesn't change.", "The remaining notes are on the crystal's structure and ground state.", "The Mn ions lie on a symmetry axis and, by a rough count from the net moment, may have their d level partly filled, and no run started from a Jahn–Teller distortion that alternates from ion to ion. So r²SCAN+U could have missed a gap that needs such a distortion, or an order of the orbitals or charges.", "The crystal comes out as a metal with its U, which suits insulators: a U favours moments, and an order of charges or orbitals that would open a gap can be missed."]}, "run_times": {"this_property": ["r²SCAN+U relaxation in a fixed cell, 3 runs (20 atoms, 8×8×8 k-mesh, spin-polarised): from 20 s (3 steps) to 37 s (4 steps) on 16 vCPUs (AMD EPYC), summing to 91 s."]}}